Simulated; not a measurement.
{"formula": "Mg6MnVO8", "space_group": "P4/mmm", "property": "phonon spectrum", "method": {"name": "harmonic phonons by finite displacements in r²SCAN+U", "program": "The DFT code for the forces and phonopy 4.13 for the interpolation, with our own scripts for the force constants and sums", "known_error": "In our tests of r²SCAN on magnetic insulators, mostly with a U, the highest optical frequency at Γ, without any longitudinal shift, was typically 1% from the measured one and at worst 35% (17 crystals), and the entropy, which lacks the spins' part, up to 22% too low (4)."}, "notes": ["The force constants are from frozen waves at 6 distinct wavevectors, on a superlattice that is at least 8 Å across.", "Its magnetic state has less symmetry than its space group, as has any distortion that comes with it, which can split modes, and where it makes two kinds of one named point, the softer is listed.", "The LO–TO splitting is from Born charges and ε∞ found by perturbation theory with PBEsol+U, on the crystal as relaxed in PBEsol+U, with a U of 3.9 eV on Mn and 2.4 eV on V, so the longitudinal modes and the highest frequency are less sure than the rest.", "The optical frequencies at Γ are without the shift of the longitudinal modes.", "On a superlattice under 10 Å across the displacements may be off by 5% or more, since it has few of the long waves on which they rest.", "The sums over the modes are given whether or not the crystal survives to each temperature, and leave out anharmonicity, thermal expansion and the spins' part.", "An instability between the calculated wavevectors could be missed, as could a weak one to a uniform strain.", "The Debye temperature is that of a Debye spectrum with the same mean frequency, and can lie far from the usual one, which rests on the sound waves.", "The dispersion's lines are in the reciprocal axes of the conventional cell, and run from Γ up to the wave that doubles the primitive cell. A point with * is interpolated, which is least sure for the lowest branches, and can make a real mode imaginary. At ζ = 0 the longitudinal modes have their shift for that direction. On a superlattice under 10 Å across, a low mode with * can be off by half or more, as one was in our test of HfVGe. The moments make some equivalent directions unlike. Each line is only one of those, and its indices don't say which.", "The remaining notes are on the crystal's structure and ground state.", "In our tests on oxides, the gap in r²SCAN with a U missed measured ones by 0.5 eV on average, and was about as often too wide as too narrow.", "r²SCAN+U can choose the wrong magnetic order, or give one to a crystal that really has none."], "caution": "The crystal's structure or ground state is in some doubt; see the notes after the results.", "structure": {"cell": {"a": 4.258, "c": 8.52}, "sites": [["Mg", "1a", 0, 0, 0], ["Mg", "1c", 0.5, 0.5, 0], ["Mg", "4i", 0, 0.5, 0.2468], ["Mn", "1b", 0, 0, 0.5], ["V", "1d", 0.5, 0.5, 0.5], ["O", "2e", 0, 0.5, 0.5], ["O", "2f", 0, 0.5, 0], ["O", "2g", 0, 0, 0.242], ["O", "2h", 0.5, 0.5, 0.2456]], "relaxed_in": "r²SCAN+U (U = 1.7 eV on Mn and 1 eV on V)", "starting_structure": "a calculated one from the Materials Project"}, "values": {"has_imaginary_modes": false, "highest_frequency_cm-1": 697, "optical_frequencies_at_gamma_cm-1": [159, 171, 181, 204, 204, 206, 237, 270, 273, 276, 277, 314, 318, 322, 326, 330, 354, 358, 360, 363, 363, 376, 379, 379, 390, 391, 392, 405, 406, 423, 424, 448, 461, 461, 466, 472, 474, 482, 498, 499, 502, 523, 524, 587, 631], "highest_longitudinal_frequency_at_gamma_cm-1": 687, "frequencies_at_zone_boundary_cm-1": {"Z": [101, 102, 106, 106, 153, 171, 176, 219, 224, 229, 247, 267, 269, 297, 302, 308, 309, 331, 348, 358, 362, 362, 362, 366, 380, 380, 389, 389, 406, 408, 413, 421, 423, 425, 449, 452, 460, 468, 480, 484, 486, 503, 511, 518, 519, 572, 650, 697], "X": [151, 162, 177, 192, 223, 232, 247, 248, 256, 266, 286, 293, 299, 307, 308, 314, 317, 328, 334, 334, 349, 350, 377, 384, 386, 388, 389, 389, 396, 398, 399, 412, 417, 419, 438, 455, 463, 465, 473, 482, 490, 496, 553, 558, 564, 586, 600, 602], "R": [158, 166, 190, 199, 213, 220, 244, 247, 256, 258, 275, 284, 313, 313, 318, 321, 322, 331, 334, 341, 348, 348, 376, 376, 380, 388, 389, 390, 391, 398, 401, 406, 408, 426, 436, 460, 467, 471, 475, 475, 476, 496, 537, 542, 584, 600, 604, 609], "A": [176, 210, 218, 240, 248, 248, 248, 248, 251, 254, 254, 266, 266, 270, 292, 294, 319, 320, 330, 330, 332, 332, 346, 353, 367, 382, 386, 390, 396, 397, 407, 426, 438, 438, 444, 445, 471, 483, 484, 487, 545, 546, 563, 563, 581, 583, 592, 615], "M": [178, 208, 216, 245, 245, 247, 248, 248, 254, 254, 256, 261, 292, 295, 295, 303, 305, 306, 325, 326, 331, 337, 338, 346, 352, 353, 370, 382, 389, 401, 412, 412, 432, 461, 465, 466, 472, 487, 509, 511, 543, 543, 558, 559, 575, 576, 582, 608]}, "dispersion_cm-1": {"(ζ, 0, 0)": {"ζ = 0": [0, 0, 0, 160, 171, 182, 204, 204, 206, 238, 270, 273, 276, 277, 314, 319, 322, 326, 330, 354, 359, 360, 363, 376, 379, 379, 390, 391, 392, 405, 406, 423, 424, 448, 449, 461, 461, 466, 474, 477, 495, 499, 501, 523, 524, 587, 631, 655], "ζ = 1/4*": [101, 104, 164, 179, 192, 197, 208, 217, 244, 252, 276, 287, 291, 300, 305, 306, 310, 336, 345, 345, 349, 359, 370, 380, 381, 387, 390, 391, 395, 401, 410, 413, 421, 425, 439, 451, 463, 465, 473, 495, 499, 503, 510, 522, 548, 584, 624, 638], "ζ = 1/2": [151, 162, 177, 192, 223, 232, 247, 248, 256, 266, 286, 293, 299, 307, 308, 314, 317, 328, 334, 334, 349, 350, 377, 384, 386, 388, 389, 389, 396, 398, 399, 412, 417, 419, 438, 455, 463, 465, 473, 482, 490, 496, 553, 558, 564, 586, 600, 602]}, "(ζ, ζ, 0)": {"ζ = 0": [0, 0, 0, 159, 171, 181, 204, 204, 206, 239, 270, 273, 276, 277, 314, 319, 322, 326, 330, 354, 359, 360, 363, 376, 379, 379, 390, 391, 392, 405, 406, 423, 424, 448, 448, 461, 461, 466, 474, 482, 492, 499, 502, 523, 524, 587, 631, 654], "ζ = 1/4*": [135, 150, 188, 201, 207, 224, 226, 239, 245, 252, 270, 273, 288, 295, 296, 306, 328, 333, 335, 338, 349, 352, 357, 381, 384, 391, 398, 398, 401, 404, 405, 405, 419, 430, 434, 443, 454, 468, 471, 492, 496, 515, 527, 536, 547, 579, 617, 639], "ζ = 1/2": [178, 208, 216, 245, 245, 247, 248, 248, 254, 254, 256, 261, 292, 295, 295, 303, 305, 306, 325, 326, 331, 337, 338, 346, 352, 353, 370, 382, 389, 401, 412, 412, 432, 461, 465, 466, 472, 487, 509, 511, 543, 543, 558, 559, 575, 576, 582, 608]}, "(0, 0, ζ)": {"ζ = 0": [0, 0, 0, 159, 171, 181, 204, 206, 210, 237, 270, 273, 276, 277, 314, 318, 322, 326, 336, 354, 359, 360, 363, 363, 379, 379, 389, 390, 391, 405, 406, 423, 424, 439, 448, 461, 466, 472, 474, 479, 482, 498, 502, 523, 524, 584, 631, 687], "ζ = 1/4*": [53, 54, 84, 145, 148, 172, 212, 217, 219, 239, 241, 269, 272, 283, 311, 313, 317, 332, 341, 356, 361, 362, 362, 364, 379, 379, 390, 390, 398, 406, 407, 422, 423, 434, 449, 456, 463, 472, 477, 482, 484, 500, 505, 521, 522, 577, 642, 692], "ζ = 1/2": [101, 102, 106, 106, 153, 171, 176, 219, 224, 229, 247, 267, 269, 297, 302, 308, 309, 331, 348, 358, 362, 362, 362, 366, 380, 380, 389, 389, 406, 408, 413, 421, 423, 425, 449, 452, 460, 468, 480, 484, 486, 503, 511, 518, 519, 572, 650, 697]}}, "density_of_states": {"bin_width_cm-1": 40, "percent_of_modes": [0, 0, 1, 2, 5, 7, 10, 9, 11, 14, 12, 9, 7, 5, 4, 3, 1, 0]}, "mean_frequency_cm-1": 372, "mean_frequency_by_element_cm-1": {"Mg": 333, "Mn": 221, "V": 280, "O": 431}, "debye_temperature_of_the_mean_frequency_K": 713, "widest_gap_cm-1": 0, "zero_point_energy_meV_per_atom": 69.1, "vibrational_free_energy_meV_per_atom": {"50 K": 69, "100 K": 69, "200 K": 63, "298 K": 51, "600 K": -22, "1000 K": -175}, "vibrational_entropy_J_per_K_mol_atoms": {"50 K": 0.2, "100 K": 1.9, "200 K": 8.5, "298 K": 15.2, "600 K": 30.3, "1000 K": 42.4}, "isochoric_heat_capacity_J_per_K_mol_atoms": {"50 K": 0.8, "100 K": 5.1, "200 K": 14.4, "298 K": 19.0, "600 K": 23.2, "1000 K": 24.3}, "isochoric_specific_heat_at_298_K_J_per_g_K": 0.801, "mean_on_site_force_constant_N_per_m": {"Mg": 174, "Mn": 185, "V": 268, "O": 185}, "rms_displacement_along_one_axis_at_298_K_Å": {"Mg": 0.066, "Mn": 0.064, "V": 0.055, "O": 0.066}, "rms_displacement_along_one_axis_at_0_K_Å": {"Mg": 0.048, "Mn": 0.04, "V": 0.037, "O": 0.052}, "rms_displacement_by_axis_at_298_K_Å": {"Mg": {"c": 0.065, "perpendicular to c": 0.067}, "Mn": {"c": 0.067, "perpendicular to c": 0.063}, "V": {"c": 0.056, "perpendicular to c": 0.055}, "O": {"c": 0.066, "perpendicular to c": 0.066}}}, "ground_state": {"method": "r²SCAN+U", "program": "dft", "energy_above_hull_meV_per_atom": 36, "magnetic_order": "antiferromagnetic", "kind_of_order_is_decided_in_this_method": false}, "notes_on_the_results": {"notes": ["The zone's boundary is listed only where a wave doubles the cell. The softest mode there has 37% of its kinetic energy on Mn, 24% on O, 23% on V and 16% on Mg, and moves the atoms mostly perpendicular to c. Mn moves furthest.", "The spectrum has no gap wider than 6 cm⁻¹.", "The forces are those of its calculated antiferromagnetic order at 0 K.", "The remaining notes are on the crystal's structure and ground state.", "The lowest calculated mixture of competing phases rests on the fitted energy of Mn, with which that metal's compounds are usually off by 0.1 eV for each of its atoms, and seldom by over 0.3. Alloys and other metal-rich compounds of Mn are left out in r²SCAN+U, and one of them might lower the mixture.", "The magnetic order is undecided, since the lowest states are too close to rank with confidence.", "In rougher runs, whose k-points may differ, another magnetic order lies only 1.1 meV per Mn or V atom above the one that is given, and has a gap in r²SCAN+U that is about 0.4 eV narrower.", "In its magnetic order, a distortion strains the crystal by up to 0.4%, which is averaged out in the structure that is given."]}, "run_times": {"this_property": ["r²SCAN+U single point, 76 runs (spin-polarised): from 13 s (32 atoms, 72 k-points) to 1.8 min (64 atoms, 36 k-points) on 16 vCPUs, summing to 48 min.", "PBEsol+U single point (32 atoms, 36 k-points, spin-polarised): 17 s on 4 vCPUs (Intel Xeon).", "PBEsol+U single point (32 atoms, 108 k-points, spin-polarised): 10 s on 16 vCPUs (Intel Xeon).", "PBEsol+U relaxation (32 atoms, 36 k-points, spin-polarised, 5 steps): 8 s on 16 vCPUs (AMD EPYC).", "PBEsol+U single point with band energies, 2 runs (32 atoms, 108 k-points, spin-polarised): 20 s (bands at 72 k-points) and 25 s (bands at 18 k-points) on 16 vCPUs.", "PBEsol+U DFPT permittivity and Born charges with their ground state (32 atoms, 72 k-points, further k-points of its own for the field's response, spin-polarised): 44 s on 16 vCPUs (AMD EPYC).", "phonopy, phonon spectrum and thermal properties from given force constants (16 atoms): 3 s on 4 vCPUs (AMD EPYC).", "phonopy, phonon density of states from given force constants (16 atoms): 2 s on 4 vCPUs (AMD EPYC).", "phonopy, phonon dispersion from given force constants (16 atoms): 2 s on 4 vCPUs (AMD EPYC).", "Together these used 13 vCPU-hours."]}}